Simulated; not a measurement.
{"formula": "CoAuSe4", "space_group": "P2/m", "property": "Bader charges", "method": {"name": "r²SCAN, with Bader's analysis of the density", "program": "our DFT code", "known_error": "In our tests on over 100 crystals, our DFT code's and VASP's mean charges of an element differed by 0.01 e in the median, and by about 0.3 e at most, in perchlorates, where our DFT code's match a calculation with all the electrons."}, "notes": ["A Bader charge is not an oxidation state: in a salt it's usually smaller, and in an alloy it also counts how the atoms share the space.", "Our own script averages the atoms' charges, and gives any maximum of the density on a bond between two like atoms of a non-metal or metalloid to those atoms.", "Electrons between the atoms, as in an electride, count as an atom's unless the density has a maximum there.", "The values leave out spin–orbit coupling."], "caution": "The crystal's structure or ground state is in some doubt; see the notes after the results.", "structure": {"cell": {"a": 4.844, "b": 3.638, "c": 7.127, "beta": 91.76}, "sites": [["Co", "1a", 0, 0, 0], ["Au", "1f", 0, 0.5, 0.5], ["Se", "2m", 0.2069, 0, 0.3082], ["Se", "2n", 0.2902, 0.5, 0.901]], "relaxed_in": "r²SCAN", "starting_structure": "a calculated one from the Alexandria database"}, "values": {"mean_charges_e": {"Co": 0.58, "Au": 0.16, "Se": -0.18}, "mean_basin_volumes_Å3": {"Co": 10.7, "Au": 22.1, "Se": 23.2}}, "ground_state": {"method": "r²SCAN", "program": "our DFT code", "energy_above_hull_meV_per_atom": 0, "magnetic_order": "none"}, "notes_on_the_results": {"notes": ["The remaining notes are on the crystal's structure and ground state.", "The ground state's bands, in r²SCAN, touch or overlap only slightly, and that functional can close a real gap."]}, "run_times": {"this_property": ["Our DFT code, r²SCAN single point with Bader charges (6 atoms, 700 k-points): 47 s on 4 vCPUs (AMD EPYC)."]}}